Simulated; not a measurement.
{"formula": "RbNa2PmI6", "space_group": "R3", "property": "refractive index and optical absorption", "method": {"name": "r²SCAN+rVV10 by independent particles, moved to HSE06's gap, without excitons, local fields, phonons or spin–orbit coupling", "program": "our DFT code", "known_error": "We have no test with 4f electrons held in the core, and in our tests on 54 other crystals with direct gaps over 1.2 eV, it missed the refractive index measured below the gap by 3% on average."}, "notes": ["If p, d or f levels of I form a band edge, spin–orbit coupling mixes them, which can brighten a weak or forbidden transition, though not one that parity forbids. The 4f electrons of Pm are held in the core, so every transition from or to them is missing, and the real crystal can absorb light below these onsets.", "The onsets rest on HSE06's gap, which is too narrow in such halides, and leave out excitons, which lower a real edge and so take back part of that error. In our tests on five, that gap lay from 1.5 eV under the measured edge of absorption to 0.3 above it.", "The remaining notes are on the crystal's structure and ground state.", "Pm is calculated as trivalent, with its 4f electrons held in the core, so their moment and levels are left out. Its PAW file is pslibrary's, regenerated with an added f projector that was set by agreement with VASP.", "The gap in r²SCAN+rVV10 is usually too narrow, but the 4f levels that are left out, above all Pr's and Tb's, can really lie inside a wide gap, and make the real one narrower still.", "With spin–orbit coupling a gap in r²SCAN+rVV10 is usually too narrow, so it needn't be nearer the real one than the gap without.", "The ground state's values with spin–orbit coupling are our DFT code's without it, plus the changes that VASP finds in r²SCAN, since our DFT code can't add it with our PAW files that hold 4f electrons in the core."], "caution": "Some of these results are doubtful; see the notes after them.", "structure": {"cell": {"a": 8.11, "c": 22.198}, "sites": [["Rb", "3a", 0, 0, 0], ["Na", "3a", 0, 0, 0.1936], ["Na", "3a", 0, 0, 0.7092], ["Pm", "3a", 0, 0, 0.5213], ["I", "9b", 0.0081, 0.3378, 0.1146], ["I", "9b", 0.0763, 0.7334, 0.277]], "relaxed_in": "r²SCAN+rVV10", "starting_structure": "a calculated one from the Alexandria database"}, "values": {"refractive_index_at_long_wavelengths": 1.88, "electronic_permittivity": 3.54, "refractive_index_at_589_nm": 1.94, "refractive_index_at_589_nm_by_polarisation": {"across c": 1.94, "along c": 1.95}, "birefringence_at_long_wavelengths": 0.005, "birefringence_at_589_nm": 0.006, "abbe_number": 19, "onset_of_direct_absorption_at_1_per_μm_eV": 4.4, "onset_above_band_gap_eV": 0.03, "onset_of_direct_absorption_at_10_per_μm_eV": 4.42, "direct_absorption_at_589_nm_per_μm": 0, "efficiency_of_an_ideal_solar_cell_0.5_μm_thick_by_direct_absorption_percent": 0.0}, "ground_state": {"method": "r²SCAN+rVV10", "program": "our DFT code", "energy_above_hull_meV_per_atom": 49, "magnetic_order_without_4f_moments": "none"}, "notes_on_the_results": {"notes": ["Every transition is moved up by 0.62 eV, which makes the least direct gap 4.40 eV, as in HSE06. The band gap in HSE06 is 4.36 eV, and without phonons nothing is absorbed between the two.", "The transition across r²SCAN+rVV10's least direct gap, at Γ, is weak: its Kane energy 2|p|²/m is 0.75 eV, as a mean over polarisations (0.00 across c and 2.3 along c). The first transition at that point whose mean Kane energy is 1 eV or more lies 0.18 eV higher. But absorption is strong just above that gap, so the transition across the least direct gap doesn't describe the edge.", "Up to 11 eV, the mean ε₂, smoothed by 0.1 eV, has peaks of 4.0 at 4.7 eV and 5.8 at 7.5 eV.", "Spin–orbit coupling, which is left out, narrows the least direct gap by an estimated 0.33 eV, and may move the onsets by as much.", "The remaining notes are on the crystal's structure and ground state.", "The ground state's band edges weren't searched for again with spin–orbit coupling, so its gap with that may be too wide."]}, "run_times": {"this_property": ["Our DFT code, HSE06 single point with band energies (10 atoms, 16 k-points, bands at 5 k-points): 74 s on 16 vCPUs (AMD EPYC).", "Our DFT code, r²SCAN+rVV10 single point with independent-particle optics (10 atoms, 50 k-points, 145 bands, k·p interpolation between the k-points): 36 s on 4 vCPUs (AMD EPYC).", "Our DFT code, r²SCAN+rVV10 single point with independent-particle optics (10 atoms, 50 k-points, 1 k-point for the optics, 37 empty bands): 27 s on 4 vCPUs (AMD EPYC).", "Together these used 24 vCPU-minutes."]}}